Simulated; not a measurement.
{"formula": "Rb2InGaF6", "space_group": "R-3", "property": "effective masses", "method": {"name": "r²SCAN without spin–orbit coupling or phonons, as the bare bands' conductivity masses, averaged over each edge's carriers at 300 K", "program": "The DFT code and BoltzTraP2 26.3.1", "known_error": "In our tests against HSE06 with spin–orbit coupling, r²SCAN's mean masses were 8% off for the electrons of 12 semiconductors and 13% off for the holes of nine, which were mostly too light."}, "notes": ["A carrier's mass is the harmonic mean over directions.", "The distance to the next band is the least at one k-point, among the states within 0.1 eV of the edge.", "Coordinates of k are in the reciprocal axes of the conventional cell.", "The remaining notes are on the crystal's structure and ground state.", "The gap of a halide in r²SCAN is typically 25 to 35% too narrow, by our tests."], "values": {"electron_mass_mₑ": 0.96, "electron_masses_by_direction_mₑ": {"in the ab plane": 0.78, "along c": 1.8}, "electron_density_of_states_mass_mₑ": 1.1, "effective_density_of_conduction_states_at_300_K_per_cm3": 2.8e+19, "conduction_bottom_at": "zone-boundary point k = (0, 0, 1.5)", "distance_to_the_next_conduction_band_eV": 1.14, "hole_mass_mₑ": 2.2, "hole_masses_by_direction_mₑ": {"in the ab plane": 2.1, "along c": 2.4}, "hole_density_of_states_mass_mₑ": 7.6, "effective_density_of_valence_states_at_300_K_per_cm3": 5.2e+20, "valence_top_at": "zone-boundary point k = (0, 0.5, 1)", "distance_to_the_next_valence_band_eV": 2.98}, "structure": {"cell": {"a": 6.402, "c": 15.028}, "sites": [["Rb", "6c", 0, 0, 0.2531], ["In", "3a", 0, 0, 0], ["Ga", "3b", 0, 0, 0.5], ["F", "18f", 0.0602, 0.4748, 0.2398]], "relaxed_in": "r²SCAN", "starting_structure": "a calculated one from the Alexandria database"}, "ground_state": {"method": "r²SCAN", "program": "dft", "energy_above_hull_meV_per_atom": 54, "magnetic_order": "none"}, "run_times": {"this_property": ["r²SCAN single point with band energies (10 atoms, 4×4×4 k-mesh, bands at 60 k-points): 10 s on 4 vCPUs (Intel Xeon).", "r²SCAN single point with band energies, 4 runs (10 atoms, 4×4×4 k-mesh): from 7 s (bands at 263 k-points) to 14 s (bands at 320 k-points) on 16 vCPUs (Intel Xeon), summing to 41 s.", "BoltzTraP2, band interpolation and Boltzmann transport (10 atoms, 2 bands, 576 irreducible k-points): 7 s on 4 vCPUs (AMD EPYC).", "Together these used 12 vCPU-minutes."]}}